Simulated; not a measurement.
{"what": "Modifying a surface, as before an etch: added HF, on α-quartz SiO₂(0001) with 9.7 geminal silanols per nm²", "coverage": "8 HF molecules in the cell, which is 5.6 per nm², or 8/7 for each (1×1) cell of the unreconstructed face", "series": "The coverage changes, through 1, 2, 4, 6 and 8 in the cell.", "method": "Plane-wave PAW DFT in our DFT code, with a smooth cutoff centred on 570 eV, a Γ-centred 2×2 mesh, a dipole correction, and Gaussian smearing of 0.02 eV, extrapolated to zero. Slabs and gases were relaxed in r²SCAN+rVV10. RPBE, rev-vdW-DF2 and HSE06 are single points on the r²SCAN+rVV10 structures and lattice, and of those only rev-vdW-DF2 has dispersion. The cell keeps the untreated lattice, so a modified layer can be strained. Energies have no zero-point, thermal or spin–orbit terms, and none is a barrier. Each slab's energy had a search for lower electronic states, spin-polarised ones included (a lighter one in HSE06). Each gas is the lowest of a few shapes, in each functional's own lowest spin, which needn't be the measured ground state.", "starting_surface": "H₂₈O₈₄Si₃₅, over 143.6 Å². The slab was cut from the bulk crystal, with five planes of Si. Its lowest layers are held at the bulk's places, and their cut bonds are capped with OH. Its top was annealed with the learned potential PET-MAD-S 1.6, and r²SCAN+rVV10 then chose among several forms.", "search": "Basin hopping with short anneals, on the learned potentials PET-MAD-XS and PET-MAD-S (1.6), which have no spin, tried 10,152 structures, with the added atoms on the surface, in its bonds and beneath it. The lowest structures with other added elements were also tried here, first on a learned potential. The surface's own atoms could move, but none was added or lost. A structure didn't count if a molecule had come off (but for a hydride that hydrogen bonds hold), if two like added atoms had bonded, if one lay among the held atoms, or if it stood over 6 Å above the starting top. DFT calculated 16 of them and relaxed 12, with PET-MAD-S choosing the optimiser's steps. The lowest in this cell needn't be the real surface's form, nor one that it can reach.", "known_errors": "This surface's values haven't been checked against measurements. On elemental metals, r²SCAN+rVV10 overbound 14 measured adatoms by a mean 12% of their bonds (0.41 eV), and RPBE erred by 5%. Against nine measured enthalpies of reactions among main-group gases, the bare electronic energies were off by a mean 2% (0.16 eV) in r²SCAN+rVV10, 8% in RPBE, 5% in rev-vdW-DF2 and 2% in HSE06. Against four of tungsten's fluorides, which also lack spin–orbit coupling, r²SCAN+rVV10 overbound by a mean 7% (0.9 eV). Removal energies haven't been checked against measurements, and aren't etch rates. They can jump by several eV between coverages, with how well the hole heals. Of about 1,600 whose remaining atoms another calculation also reached, a fifth were over 10% lower with the rest in its lowest known form. RPBE's removal energies can be far below the others'. In one test each on Si, TiN and HfO₂, relaxing the slabs in RPBE at its own volume raised them by 1, 5 and 19% (up to 0.65 eV), which closed under a fifth of that difference. A second search, twice as hard and from another seed, ended over 0.05 eV a cell above or below the first in 3 of 78 plain overlayers, and in 33 of 76 rebuilt layers. Those 33 differed by a median 3% of the mean reaction energy (0.04 eV), and four by over 10%. On the same structures and one k-point, VASP differed from our DFT code by a mean 0.7% in both 173 reaction energies (0.01 eV) and 100 removal energies (0.03 eV).", "lowest_structure_in_r²SCAN+rVV10": "The added atoms lie on the surface, and break none of its back bonds. Still whole: 0 of the 8 HF. Formed, and still on the surface: 6 H₂O and 1 H₃O⁺.", "reaction_energies_eV (negative is downhill)": [{"reaction": "HF(g) → HF(surface, split or whole)", "mean_from_the_starting_surface": {"r²SCAN+rVV10": -0.75, "RPBE": -0.45, "rev-vdW-DF2": -0.64, "HSE06": -0.59}, "methods_on_its_sign": "they agree", "mean_from_6_to_8_in_the_cell": {"r²SCAN+rVV10": -0.67, "RPBE": -0.15, "rev-vdW-DF2": -0.49, "HSE06": -0.41}}], "taking_off_an_atom": {"about": "The energy to take one atom of the surface into the gas, alone or with ligands from within 5 Å. PET-MAD-S ranked up to 12 unlike atoms that have enough within that reach, mostly with only their own and the nearest others, and DFT relaxed what the easiest of those left behind. That had no further search, so each value is an upper bound on its reaction's energy in this cell. A lone atom was taken from a modified site. Bonds and moves are net changes, since a like atom can drop into the hole. Only these products were tried.", "from_this_surface": [{"leaves_as": "SiF₄(g)", "its_unpaired_electrons_in_r²SCAN+rVV10": 0, "energy_eV": {"r²SCAN+rVV10": 3.51, "RPBE": 1.72, "rev-vdW-DF2": 3.05, "HSE06": 2.73}, "methods_on_the_sign": "they agree", "bonds_cut": {"Si–O": 3, "Si–F": 3}, "net_bonds_gained_by_the_rest": {"Si–O": 2}, "its_ligands": "It had 1 of its 4 ligands, and took 3 from other atoms.", "atoms_tried": 3, "largest_move_of_the_rest_Å": 6.15}, {"leaves_as": "H₂O(g)", "its_unpaired_electrons_in_r²SCAN+rVV10": 0, "energy_eV": {"r²SCAN+rVV10": 0.7, "RPBE": 0.31, "rev-vdW-DF2": 0.63, "HSE06": 0.49}, "methods_on_the_sign": "they agree", "its_ligands": "It had 2 of its 2 ligands already.", "atoms_tried": 12, "largest_move_of_the_rest_Å": 0.57}]}, "the_modified_layer": {"about": "All in r²SCAN+rVV10, as means over each group. For the surface's own atoms, two numbers are the values before and after the modification. Bonds are judged by distance. A back bond joins two of the starting surface's atoms, other than H and terminal groups, and counts as broken once it's 25% longer or another atom has gone into it. ICOHP (more negative for a stronger covalent bond, and not a bond energy) and the bond order ICOBI come from our DFT code's own, still provisional projection, and compare only between bonds of the same elements. Bader's charges are left out where their basins are in doubt. Löwdin's depend on the projection, and show only trends.", "added_atoms": [{"atoms": "8 F, bonded to 1 Si", "height_over_those_Å": 0.83, "Bader_charge_e": -0.87, "Löwdin_charge_e": -0.49, "F–Si": {"length_Å": 1.62, "range_Å": [1.58, 1.76], "ICOHP_eV": -8.35, "ICOBI": 0.6}}, {"atoms": "8 H, bonded to 1 O", "height_over_those_Å": -0.2, "Bader_charge_e": 0.63, "Löwdin_charge_e": 0.41, "H–O": {"length_Å": 0.985, "range_Å": [0.96, 1.03], "ICOHP_eV": -9.04, "ICOBI": 0.73}}], "lowest_and_highest_added_atom_over_the_starting_top_Å": [-0.61, 2.95], "mean_distance_to_the_nearest_like_added_atom_Å": {"H": 2.06, "F": 3.06}, "the_surface's_atoms": [{"atoms": "6 lifted O, bonded to 1 H of the added atoms", "rise_Å": 2.17, "Bader_charge_e": [-1.49, -1.22], "change_of_Löwdin_charge_e": 0.09}, {"atoms": "1 lifted O, bonded to 2 H of the added atoms", "rise_Å": 3.31, "Bader_charge_e": [-1.47, -1.24], "change_of_Löwdin_charge_e": 0.18}, {"atoms": "5 Si, bonded to 1 F of the added atoms", "rise_Å": -0.03, "Bader_charge_e": [3.35, 3.36], "change_of_Löwdin_charge_e": 0.06, "back_bonds_an_atom": {"before": 2.0, "kept": 2.0}, "kept_back_bonds": {"to": "O", "length_Å": [1.62, 1.608], "ICOHP_eV": [-8.92, -9.16], "ICOBI": [0.742, 0.769]}}, {"atoms": "1 Si, bonded to 3 F of the added atoms", "rise_Å": 0.17, "Bader_charge_e": [3.35, 3.39], "change_of_Löwdin_charge_e": 0.08, "back_bonds_an_atom": {"before": 2.0, "kept": 2.0}, "kept_back_bonds": {"to": "O", "length_Å": [1.62, 1.664], "ICOHP_eV": [-8.92, -8.46], "ICOBI": [0.742, 0.685]}}], "broken_back_bonds_in_the_cell": 0, "held_by_hydrogen_bonds_alone": {"H₂O": 6, "H₃O⁺": 1}}, "levels_eV": {"about": "The edges are the highest filled and lowest empty levels on the mesh, from the vacuum over the top face. The whole slab's are often states of its untreated back. They are a thin slab's, which may be surface states, and aren't the bulk's ionisation energy or electron affinity.", "edges": {"r²SCAN+rVV10": {"before": {"whole_slab": [-8.36, -1.91]}, "after": {"whole_slab": [-8.09, -1.85]}}, "HSE06": {"before": {"whole_slab": [-9.29, -1.64]}, "after": {"whole_slab": [-9.0, -1.59]}}}, "rise_of_the_vacuum_level_over_the_held_atoms'_potential": {"r²SCAN+rVV10": -0.07, "RPBE": -0.09, "rev-vdW-DF2": -0.06, "HSE06": -0.06}}, "other_structures": {"others_that_r²SCAN+rVV10_relaxed_to_within_0.01_to_0.2_eV_a_cell": 5, "some_with_other_sites_or_bonds (which needn't be the next lowest)": [{"r²SCAN+rVV10_energy_above_this_one_eV_a_cell": 0.01, "added_atoms": "4 F bonded to 1 H; 4 F bonded to 1 Si; 4 H bonded to 1 O; 2 H bonded to 1 F; 2 H bonded to 1 F and 1 O. Broken bonds of the surface's own: 0."}, {"r²SCAN+rVV10_energy_above_this_one_eV_a_cell": 0.25, "added_atoms": "7 F bonded to 1 Si; 7 H bonded to 1 O; 1 F bonded to 1 H; 1 H bonded to 1 F and 1 O. Broken bonds of the surface's own: 1."}]}, "structure": {"about": "Relaxed in r²SCAN+rVV10, in Cartesian Å, and without its 80 deepest atoms.", "cell": [[12.878, 0.0, 0.0], [-6.439, 11.153, 0.0], [0.0, 0.0, 29.0]], "added": ["H 5.62 8.48 14.24", "H 6.07 6.95 14.18", "H -3.55 8.78 13.95", "H 7.93 6.77 13.43", "H 2.88 7.84 13.31", "H 6.35 10.68 13.22", "H 11.92 1.49 12.69", "H 3.21 9.66 12.13", "F 5.02 8.00 11.61", "F 9.23 6.15 11.49", "F -4.55 10.92 11.47", "F 4.37 5.82 11.45", "F 6.39 1.09 10.95", "F 1.10 7.40 10.84", "F 4.64 10.49 10.83", "F 6.51 5.79 10.68"], "others": ["O 5.38 7.58 14.59", "H 4.39 7.30 14.19", "O 3.22 6.96 13.63", "O 7.19 6.13 13.54", "H -4.96 9.02 13.31", "O -4.16 8.43 13.29", "O 6.34 9.69 13.27", "O -0.09 1.18 12.98", "O 2.64 9.43 12.87", "H 3.48 6.49 12.82", "H 7.05 5.77 12.65", "H 1.75 9.70 12.61", "H 5.97 9.41 12.41", "H 0.54 1.45 12.30", "H -3.52 8.52 11.62", "O 0.02 9.56 11.56", "O 10.19 1.59 11.54", "H -0.32 10.45 11.42", "H 10.18 2.57 11.42", "O 5.11 3.22 11.40", "H 4.91 4.18 11.36", "O 0.57 4.73 11.36", "H 0.63 5.69 11.34", "H 2.86 2.55 11.34", "H -1.23 4.29 11.13", "O 1.97 2.54 10.96", "O -2.17 4.14 10.89", "O -3.26 8.81 10.72", "Si 5.34 6.91 10.45", "Si -2.90 5.46 10.28", "Si 5.96 2.47 10.27", "Si 1.47 3.91 10.26", "Si 0.61 8.80 10.26", "Si 10.70 0.77 10.25", "Si -3.89 10.19 10.22", "O 7.31 3.16 9.75", "O -1.75 6.41 9.71", "O 6.43 7.93 9.70", "O 2.71 4.74 9.68", "O 1.91 9.54 9.67", "O -2.71 11.14 9.66", "O 12.02 1.43 9.61", "O 4.26 6.79 9.20", "O 8.90 5.13 9.14", "O 9.60 0.58 9.09", "O -5.02 10.04 9.08", "O -0.44 8.56 9.07", "O 0.48 3.58 9.02", "O 5.05 2.13 8.98", "Si 3.24 5.75 8.54", "Si 7.80 4.12 8.53", "Si 6.85 8.90 8.52", "Si -1.39 7.39 8.48", "Si 2.26 10.56 8.46", "Si 4.07 0.97 8.43", "Si -0.51 2.48 8.42", "O 7.34 0.06 7.88", "O -1.84 3.21 7.88", "O 6.54 4.87 7.88", "O 1.96 6.50 7.87", "O 5.57 9.65 7.86", "O 2.73 1.66 7.86", "O -2.71 8.05 7.84", "O 3.97 4.91 7.36", "O 8.49 3.26 7.35", "O -0.61 6.55 7.34", "O 7.60 8.10 7.31"]}, "beyond_DFT": {"method": "The RPA is exact exchange and the random-phase approximation's correlation on PBEsol's orbitals, in our DFT code, as single points without spin on the r²SCAN+rVV10 structures, and rSE adds renormalised single excitations. The slabs have one shifted k-point, or 2×2 where that needed a large correction, and 10 Å or more of vacuum, and the response a cutoff of 200 eV, with our DFT code's own corrections for the mesh and that cutoff. A 2×2 mesh moved three such energies by at most 2%, and six with large corrections by 1 to 22% (about 0.02 eV at most). 400 eV moved three on Si(100) by about 1%. These values haven't been checked against measurements.", "k_mesh": "1×1", "reaction": "HF(g) → HF(surface, split or whole)", "mean_from_the_starting_surface_eV": {"RPA": -0.59, "RPA+rSE": -0.71}}, "run_times": ["r²SCAN+rVV10 relaxation of the starting surface in our DFT code, with other functionals' single points (147 atoms): 411 s on 16 vCPUs (AMD EPYC).", "r²SCAN+rVV10 relaxations of a gas in our DFT code, with other functionals' single points, 3 runs (2 to 5 atoms): 69 to 1,851 s each on 8 vCPUs (AMD EPYC).", "relaxations with the treatment undone, on the learned potential PET-MAD-S (1.6): 53 s on 16 vCPUs (Intel Xeon).", "HSE06 single points in our DFT code, from r²SCAN+rVV10's states, 2 runs (147 to 163 atoms): 38 to 86 s each on one H200.", "basin hopping on the learned potentials PET-MAD-XS and PET-MAD-S (1.6) (163 atoms): 4,373 s on 32 vCPUs (AMD EPYC).", "basin hopping on the learned potentials PET-MAD-XS and PET-MAD-S (1.6) (163 atoms): 5,994 s on 16 vCPUs (Intel Xeon).", "r²SCAN+rVV10 relaxations of a coverage's candidates in our DFT code, with other functionals' single points (163 atoms): 3,974 s on 16 vCPUs (AMD EPYC).", "relaxations with a learned potential, and not DFT (163 atoms): 2 s on one shared H100.", "r²SCAN+rVV10 relaxations of the surfaces that products leave behind, in our DFT code, with other functionals' single points (160 atoms): 2,804 s on 16 vCPUs (Intel Xeon).", "the RPA on PBEsol's orbitals, in our DFT code, 3 runs (2 to 163 atoms): 10 to 80 s each on one H200."]}